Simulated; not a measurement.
{"formula": "TlH2PO3", "space_group": "Pna2_1", "property": "spin–orbit splittings at the band edges", "method": {"name": "r²SCAN with spin–orbit coupling", "program": "dft", "known_error": "In our tests on 11 semiconductors with no atom heavier than tellurium, r²SCAN's split-off energies were typically 5% under the measured ones (in Carrier and Wei, arXiv:cond-mat/0403409), while its gaps are usually too narrow, and its spin splittings have had only one test against measurement (Sakano et al., arXiv:1205.3005)."}, "notes": ["The bands, and so the gap, were made self-consistent with spin–orbit coupling, with no atom moved.", "Coordinates of k are in the reciprocal axes of the conventional cell.", "The remaining notes are on the crystal's structure and ground state.", "The gap in r²SCAN is typically 20 to 30% too narrow, by our tests.", "With spin–orbit coupling a gap in r²SCAN is usually too narrow, so it needn't be nearer the real one than the gap without."], "structure": {"cell": {"a": 6.655, "b": 6.842, "c": 8.879}, "sites": [["Tl", "4a", 0.0079, 0.0556, 0], ["H", "4a", 0.0543, 0.3917, 0.3688], ["H", "4a", 0.2186, 0.6969, 0.2185], ["P", "4a", 0.0333, 0.5091, 0.747], ["O", "4a", 0.1334, 0.6535, 0.6438], ["O", "4a", 0.1491, 0.5885, 0.1606], ["O", "4a", 0.1671, 0.3507, 0.8133]], "relaxed_in": "r²SCAN", "starting_structure": "a calculated one from the Materials Cloud three-dimensional crystals database, as copied in the data set Massive Atomic Diversity"}, "values": {"r²SCAN_gap_without_the_coupling_eV": 4.14, "r²SCAN_gap_with_the_coupling_eV": 3.92, "valence_top_at": "near k = (0, 0.17, 0)", "conduction_bottom_at": "near k = (0, 0.08, 0)", "valence_spin_splitting_meV": 5, "conduction_spin_splitting_meV": 63, "conduction_spin_splitting_coefficient_α_eV_Å": 0.42}, "ground_state": {"method": "r²SCAN", "program": "dft", "energy_above_hull_meV_per_atom": 9, "magnetic_order": "none"}, "notes_on_the_results": {"notes": ["Without the coupling, neither edge is a threefold level that lies clear of the other bands, so no split-off energy is given.", "Spins at the valence edge: the band's two branches lie 5.4 meV apart. The edge lies 0.153 Å⁻¹ from Γ, where time reversal makes them meet, and 7.9 meV higher than the band there. That is more than the splitting, so the edge has been moved by something else, and no linear coefficient describes it.", "Spins at the conduction edge: the band's two branches lie 63 meV apart. The edge lies 0.076 Å⁻¹ from Γ, where time reversal makes them meet, and 18 meV lower than the band there. Near Γ they part by 2αk, with a linear coefficient α of 0.42 eV Å along [0 1 0], 0.08 along [1 0 0], and next to nothing at right angles to both. The spins keep mostly to one axis, along [1 0 0]. Their component along it makes up 97% of their squared length, with each direction of k weighted by its splitting squared. Rashba's pattern makes up 67% of the spins' squared length, with the same weights."]}, "run_times": {"this_property": ["r²SCAN+SOC single point with band energies (28 atoms, 24 k-points, with a search for the band edges over many further k-points): 93 s on 16 vCPUs (AMD EPYC)."]}}